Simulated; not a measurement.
{"formula": "Ca0.5Sr1.5N", "space_group": "R-3m", "property": "random alloy", "of": {"alloy": "(Ca1-xSrx)2N", "x": 0.75}, "method": {"name": "r²SCAN+rVV10 on a special quasirandom cell of 60 atoms, at 0 K and without the entropy of mixing", "program": "The DFT code, and icet 4.0 for the arrangement", "known_error": "We have no test on such alloys, and in our tests on eight alloys of two metals, the mixing energy missed the measured or fitted one by 17 meV per atom on average, and by 48 in Cu–Au."}, "notes": ["Neither end member was found to have moments, and the cell was calculated without spin.", "The distances are means over each shared site's 3 nearest atoms.", "The formation energy is relative to fcc Sr (ferromagnetic in r²SCAN+rVV10, unlike the real metal; the moments lower that metal by about 8 meV per Sr atom), fcc Ca and N₂ molecules."], "structure": {"cell": {"a": 3.757, "c": 20.564}, "sites": [[{"Ca": 0.25, "Sr": 0.75}, "6c", 0, 0, 0.2685], ["N", "3a", 0, 0, 0]], "relaxed_in": "r²SCAN+rVV10", "starting_structure": "one between the relaxed Ca2N and Sr2N, both begun in the structure of Ca2N, which is a measured one from the Crystallography Open Database"}, "values": {"mixing_energy_meV_per_atom": 6.9, "interaction_parameter_eV_per_shared_site": 0.055, "formation_energy_eV_per_atom": -0.769, "density_g_per_cm3": 3.28, "volume_Å3_per_atom": 27.93, "volume_above_vegards_law_percent": 0.4, "mean_nearest_neighbour_distances_Å": {"Ca–N": 2.43, "Sr–N": 2.59}}, "ground_state": {"method": "r²SCAN+rVV10", "program": "dft", "energy_above_hull_meV_per_atom": 7}, "notes_on_the_results": {"notes": ["The mixing energy takes the end members on the cell's own k-points, and would be 6.9 meV per atom with them on their usual meshes. In our tests on small cells of metals, the k-points left errors of up to 4 meV per atom in the mixing energy.", "The structure is the supercell's average, in Ca2N's symmetry, and the atoms lie up to 0.19 Å from its sites. A learned potential took the relaxation's first steps, and DFT finished it.", "Another structure of this formula, one from Alexandria in space group C2/m, lies 3 meV per atom above the crystal, which counts as a tie, and has nearly the same volume."]}, "run_times": {"this_property": ["r²SCAN+rVV10 single point, 3 runs (3 atoms): from 4 s (196 k-points, spin-polarised) to 5 s (500 k-points, light settings) on 4 vCPUs (Intel Xeon), summing to 13 s.", "r²SCAN+rVV10 relaxation, 2 runs (3 atoms, 5 steps): 8 s (578 k-points, spin-polarised) and 24 s (3,200 k-points) on 4 vCPUs.", "r²SCAN+rVV10 single point with band energies (3 atoms, 722 k-points, bands at 300 k-points): 6 s on 4 vCPUs (AMD EPYC 9R45).", "The learned potential PET-MAD, first guess at the structure, which DFT may not use (3 atoms): 9 s on 4 vCPUs (AMD EPYC).", "r²SCAN+rVV10 single point, 5 runs (3 atoms): from 5 s (108 k-points, spin-polarised) to 31 s (1,280 k-points) on 4 vCPUs (Intel Xeon), summing to 60 s.", "r²SCAN+rVV10 single point (60 atoms, 4×4×4 k-mesh): 3.0 min on 16 vCPUs (Intel Xeon).", "r²SCAN+rVV10 relaxation (3 atoms, 500 k-points, 6 steps): 9 s on 4 vCPUs (Intel Xeon).", "r²SCAN+rVV10 relaxation, 2 runs: 7 s (3 atoms, 2,916 k-points, 5 steps) and 4.1 min (60 atoms, 3×3×3 k-mesh, 4 steps) on 16 vCPUs (Intel Xeon).", "r²SCAN+rVV10 single point with band energies (3 atoms, 500 k-points, bands at 300 k-points): 8 s on 4 vCPUs (Intel Xeon).", "The learned potential PET-MAD, relaxations of the shaken end members, with the choice of their supercell (60 atoms): 55 s on 4 vCPUs (AMD EPYC).", "icet and the learned potential PET-MAD, search for a special quasirandom structure, and its relaxation to start DFT from (60 atoms): 34 s on 4 vCPUs (AMD EPYC).", "Together these used 2.2 vCPU-hours.", "Its runs, timed or not, include those on its pure end members."]}}